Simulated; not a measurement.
{"formula": "Sr2Rh3CuZn4", "space_group": "P-4m2", "property": "orbital make-up of the electronic states", "method": {"name": "r²SCAN, with Löwdin's projections of the states", "program": "our DFT code", "known_error": "In our tests on 61 crystals, our DFT code and VASP agreed within 0.05 eV on a centre and 1 point on a share nine times in ten, but another choice of orbitals often changes a share by 10 to 60% of itself, and typically moves a centre by 0.1 eV, or by 0.3 for an early metal's d and 0.7 for a metal's p."}, "notes": ["Our DFT code projects the states on free atoms' orbitals, made orthogonal by Löwdin's method, and our own script averages over energy, so counts and shares are approximate.", "A shell's centre is the mean energy of the middle 80% of its filled states, over all its element's atoms, and its marks are the means around their 10% and 90% points. Its count includes its share of the bonds, so a formally empty shell has one too.", "In our tests against measurement (in arXiv:1505.05245 and arXiv:2007.11150), r²SCAN put the d states of Zn and Cd 1.6 to 3.2 eV too high.", "Energies are from the Fermi level, and states are counted down to −12 eV, or −17 for Zn 3d. A shell may have gaps between its marks, so its centre is a mean and needn't be a level. Weight in a distant band can pull a mark far out, and the centre too.", "Densities of states are of both spins, and are converged to about 5%, except beside narrow peaks and in dips. Those at the Fermi level are averaged over about 0.1 eV, so beside a steep edge they take in its tail.", "The empty d shell of Sr is projected on for the shares, and not for the counts.", "The d shell of Sr is wide enough to take in part of the neighbours' states, so its weight at the Fermi level can be too high."], "caution": "Some of these results are doubtful; see the notes after them.", "structure": {"cell": {"a": 4.23, "c": 10.408}, "sites": [["Sr", "2g", 0, 0.5, 0.2513], ["Rh", "1a", 0, 0, 0], ["Rh", "2g", 0, 0.5, 0.6314], ["Cu", "1b", 0.5, 0.5, 0], ["Zn", "1c", 0.5, 0.5, 0.5], ["Zn", "1d", 0, 0, 0.5], ["Zn", "2g", 0, 0.5, 0.8728]], "relaxed_in": "r²SCAN", "starting_structure": "a calculated one from the Alexandria database"}, "values": {"filled_shells": {"Rh 4d": {"electrons_per_atom": 9.0, "centre_eV": -1.8, "lower_mark_eV": -3.6, "upper_mark_eV": -0.9}, "Cu 3d": {"electrons_per_atom": 9.8, "centre_eV": -2.96, "lower_mark_eV": -3.6, "upper_mark_eV": -2.1}, "Zn 3d": {"electrons_per_atom": 10.0, "centre_eV": -7.03, "lower_mark_eV": -7.2, "upper_mark_eV": -6.7}}, "states_at_the_fermi_level_per_eV_per_atom": 0.35, "mean_states_per_eV_per_atom_in_ranges_from_the_fermi_level": {"−1.5 to 0 eV": 0.96, "−0.3 to 0 eV": 0.36, "0 to 0.3 eV": 0.33, "0 to 1.5 eV": 0.41}, "shares_at_the_fermi_level_percent": {"Rh 4d": 35, "Sr 4d": 18, "Zn 3d": 1, "Cu 3d": 1, "the rest": 45}, "states_at_the_fermi_level_per_eV_per_atom_of_its_element": {"Sr 4d": 0.31, "Rh 4d": 0.4, "Cu 3d": 0.047, "Zn 3d": 0.012}}, "ground_state": {"method": "r²SCAN", "program": "our DFT code", "energy_above_hull_meV_per_atom": 64, "magnetic_order": "none"}, "notes_on_the_results": {"notes": ["Within 1.5 eV of the Fermi level the density of states, per eV and atom and averaged over about 0.1 eV, is highest (2.43) at −1.25 eV. It stays above half of that from −2.28 to −1.07 eV, which reaches beyond those 1.5 eV. Within 1.5 eV of the Fermi level it is lowest (0.30) at +0.25 eV.", "The rest of the states lies in shells that aren't named, such as most elements' outer s, or in no orbital, as between the atoms. At the Fermi level it is so large that the named shells are a poor description. Most metals' empty p shells aren't projected on, so their neighbours' counts and shares take in part of that weight."]}, "run_times": {"this_property": ["Our DFT code, r²SCAN single point with density of states, 2 runs (10 atoms, 324 k-points, 1,792-point k-mesh for the density of states): 35 to 36 s each on 16 vCPUs (AMD EPYC).", "Of these, the runs added for the analysis of the shells (methods run: r²SCAN) used 9.3 vCPU-minutes.", "Of these, the runs added for the analysis of the Fermi level (methods run: r²SCAN) used 9.6 vCPU-minutes.", "A calculation may also rest on runs that weren't added for it."]}}